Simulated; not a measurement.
{"formula": "LaScIr4", "space_group": "F-43m", "property": "Mössbauer parameters", "of": {"nucleus": "193Ir"}, "method": {"name": "r²SCAN", "program": "dft", "known_error": "These runs use's own PAW data, which differ from the ground state's."}, "notes": ["Spin–orbit coupling is left out, which can move the gradients at and beside Ir. In our tests it moved some heavy elements' by next to nothing, and Bi's in Bi₂Se₃ by over half."], "caution": "The crystal's structure or ground state is in some doubt; see the notes after the results.", "values": {"sites": {"Ir": {"isomer_shift_mm_per_s": 1.09, "quadrupole_splitting_mm_per_s": -3.73, "Vzz_1e21_V_per_m2": -24.2, "asymmetry": 0, "Vzz_axis": "along ⟨111⟩"}}}, "structure": {"cell": {"a": 7.549}, "sites": [["La", "4a", 0, 0, 0], ["Sc", "4c", 0.25, 0.25, 0.25], ["Ir", "16e", 0.6244, 0.6244, 0.6244]], "relaxed_in": "r²SCAN", "starting_structure": "a calculated one from the Alexandria database"}, "ground_state": {"method": "r²SCAN", "program": "dft", "energy_above_hull_meV_per_atom": 89, "magnetic_order": "none"}, "notes_on_the_results": {"notes": ["The parameters are for atoms at rest. Velocities are for the γ ray of 73 keV. The splitting has the sign of eQVzz, for the ground level's tabulated quadrupole moment Q of +751 mb (Stone, IAEA, INDC(NDS)-0833, 2021).", "By Löwdin's projections in the DFT code, Ir's d orbitals hold 7.98 electrons, and dxy + dx²−y² − (dxz + dyz)/2 − dz² is +0.25, with z along the axis of Vzz. These counts move charge from anions to cations, so they compare only between sites with like neighbours, and to about 0.03 electron. A positive imbalance makes Vzz more positive, but uneven p orbitals, which aren't counted, often outweigh it.", "The isomer shift is against Ir metal, from the density at the nucleus by a straight line that is fitted to the measured shifts of 7 sites. So few sites make the known error itself unsure, and five of them are complex ions, which we calculated in salts of our own choice.", "The remaining notes are on the crystal's structure and ground state.", "Spin–orbit coupling takes the ground state's density of states at the Fermi level from 0.47 to 0.71 per eV per atom. So large a change may come from a sharp peak, and is then unreliable."]}, "run_times": {"this_property": ["r²SCAN single point with electric field gradients (6 atoms, 15×15×15 k-mesh): 46 s on 4 vCPUs (Intel Xeon).", "r²SCAN single point with electric field gradients on a coarser k-mesh as a check (6 atoms, 12×12×12 k-mesh): 11 s on 4 vCPUs (Intel Xeon).", "r²SCAN single point (6 atoms, 9×9×9 k-mesh): 11 s on 4 vCPUs (Intel Xeon).", "Together these used 4.5 vCPU-minutes."]}}